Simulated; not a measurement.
{"material": "amorphous SiO₂/largely crystalline HfO₂ with an oxide layer of 75% Tc and 25% Be", "family": "dipole layers between amorphous silica and largely crystalline hafnia", "design": {"dopant": "Be", "codopant": "Tc", "share": 75}, "added_cations_1e14_per_cm2": {"Be": 1.81, "Tc": 5.44}, "method": "Learned potentials made this structure. NEP89 quenched the two films, and PET-MAD relaxed them, and then, with every mass set to 25 u, melted the middle of the stack at 5000 K, held it at 3200 K for 4.5 ps, cooled it to 1400 K in 9 ps and then to 100 K, and relaxed it. r²SCAN at 500 eV (PAW, Γ point, dipole correction) then relaxed it for up to 12 steps, towards 0.12 eV/Å. Atoms tagged 0 stayed where the potentials put them, and those tagged 2 moved as one body. The undoped stacks' and crystalline oxides' values were calculated beforehand in the DFT code, with the same PAW files. A threshold shift is the vacuum step of a blank, which is the same stack with a layer of HfO₂, less this stack's. In trials with Tc alone, no chain of bonds joined the silica to the hafnia in 8 of 11 cells. The shift of such a cell is that of two separate faces with the oxide between them, and not of a bonded gate stack.", "check_against_measurements": "This method missed its check: for six elements, differences between mean shifts were 0.32 V off, where 0.25 was allowed and predicting no change gives 0.44. That supports a large change's direction, and not its size. The other quantities are unchecked. No measured shift was compared for Be. No measured shift was compared for Tc.", "limits": "There is no silicon channel, gate metal or fixed charge, and the layer was put at the interface by hand. The potentials have no explicit long-range electrostatics. PET-MAD's energies favour large dipoles more than r²SCAN's do, so it probably exaggerates differences between layers. The slab's free faces can set its gap. The melt's height is fixed by an assumed volume for each oxide, which the added thickness mostly repeats.", "note": "This is one small glass. Its step scatters from glass to glass by 0.6 to 1.2 V, depending on the layer, so only the mean of many is a prediction. A state's shares are as the DFT code divides it among the atoms, and another division would give other shares.", "zero_of_the_shifts": "The blank only adds HfO₂ to HfO₂, which should shift nothing, yet its vacuum step lies 0.26 ± 0.05 V from that of the stack with no layer, for an unknown cause. So the zero of these shifts is unsure by about that much, and those from the blank were mostly more negative than the measured ones.", "r2SCAN": {"vacuum_step_hafnia_less_silica_eV": -1.746, "slab_gap_eV": 1.341, "highest_filled_state_shares": {"O": 0.94, "Si": 0.03, "Hf": 0.0, "Tc": 0.01, "Be": 0.02}, "lowest_empty_state_shares": {"O": 0.47, "Si": 0.01, "Hf": 0.01, "Tc": 0.51, "Be": 0.01}, "threshold_shift_V": 0.128, "largest_force_left_eV_per_angstrom": 0.378, "dopants": {"Be": {"effective_coordination_number": 3.25, "oxygen_bond_angstrom": 1.563, "share_of_its_oxygens_on_Si": 0.29, "share_of_its_oxygens_on_Hf": 0.14}, "Tc": {"effective_coordination_number": 3.9, "oxygen_bond_angstrom": 1.714, "share_of_its_oxygens_on_Si": 0.08, "share_of_its_oxygens_on_Hf": 0.25}}, "Si_O_Si_bridges": 46, "oxygens_on_one_Si": 4, "O_O_bonds": 0}, "structure_from_the_learned_potentials": {"cell_angstrom": [10.5, 10.5, 32.0], "elements": "O O O O O O Si Si O Si Si O Si Si O O O Si O O O O O Si O Si O O O O O O Si O O Si Si Si O Si O O O O Si O O O Si O O Si Si Si O Si O O O Si O Si O O O Si O O O Si O O O Hf O Hf O O Hf O O O O O Hf Hf O O O O O O Hf O Hf O O O O Hf O O O O O O Hf Hf Hf Hf O O Hf O O O Hf Hf O O O Hf O O O Hf Hf Hf O Hf O O O Hf Hf O O Hf O O O O O Hf O O O Tc Be O O O O O O O O O O O Tc O O O O O Tc O O Tc O O Tc Be Tc", "tags": "0100101101011100000011111000011001011101100101010000111000100011111111112112211222121222121121121111222111121211222221222121222221211211121121111111111111111111111111111111111", "positions_angstrom": [[6.141, 8.973, 7.786], [10.212, 4.035, 11.755], [9.391, 1.949, 9.545], [10.166, 5.298, 6.739], [0.788, 7.804, 10.454], [6.963, 2.756, 8.898], [8.328, 3.192, 9.642], [8.266, 10.054, 15.04], [1.742, 6.793, 5.967], [4.442, 8.697, 10.938], [8.683, 5.002, 7.346], [9.0, 0.423, 11.674], [8.778, 3.74, 12.422], [3.435, 9.74, 13.557], [5.403, 3.307, 6.94], [3.148, 7.397, 8.144], [1.824, 9.548, 8.469], [3.17, 6.574, 6.74], [3.683, 3.306, 8.918], [4.172, 9.455, 9.535], [5.898, 9.114, 11.572], [8.985, 2.467, 13.381], [9.08, 7.012, 11.722], [3.36, 3.522, 10.48], [4.452, 7.081, 10.716], [0.199, 6.823, 6.49], [8.494, 9.266, 7.062], [4.538, 7.1, 6.011], [6.724, 8.22, 5.49], [3.077, 2.103, 11.227], [1.958, 3.481, 13.08], [7.877, 6.436, 7.124], [0.592, 8.653, 9.056], [2.01, 4.411, 10.618], [10.077, 9.801, 9.539], [9.045, 0.413, 10.038], [0.183, 7.37, 11.929], [6.233, 8.803, 13.133], [7.638, 0.006, 9.3], [7.697, 6.352, 12.258], [4.959, 9.28, 14.009], [3.407, 5.007, 6.991], [8.854, 4.558, 8.919], [1.078, 6.076, 12.445], [5.357, 8.448, 6.428], [8.112, 5.028, 13.129], [4.016, 9.436, 6.77], [3.214, 0.886, 13.509], [8.147, 7.855, 6.28], [7.968, 3.675, 6.66], [6.979, 1.038, 6.952], [7.304, 10.127, 7.773], [2.281, 1.904, 12.652], [5.292, 5.719, 10.421], [7.494, 9.608, 13.727], [4.506, 4.257, 7.907], [0.11, 7.644, 7.892], [5.345, 5.358, 8.82], [6.746, 7.259, 13.224], [3.329, 9.028, 8.219], [9.567, 7.525, 5.512], [6.842, 2.643, 7.288], [7.847, 3.351, 11.166], [9.549, 0.308, 14.438], [3.321, 9.167, 12.012], [9.736, 1.069, 12.984], [4.573, 4.427, 11.117], [2.422, 9.055, 14.548], [6.795, 5.946, 10.968], [1.22, 4.53, 12.025], [0.267, 8.395, 13.147], [0.8, 1.213, 12.61], [10.337, 3.603, 26.508], [3.229, 9.443, 20.996], [0.882, 6.322, 18.243], [10.335, 10.293, 24.982], [5.086, 9.175, 24.695], [7.044, 4.125, 18.959], [5.114, 6.694, 22.311], [5.085, 6.453, 24.496], [5.086, 3.923, 24.686], [6.833, 3.604, 26.505], [1.602, 5.426, 20.938], [8.585, 9.178, 24.69], [5.074, 1.426, 22.354], [6.835, 5.042, 24.976], [10.338, 6.409, 26.448], [10.333, 1.16, 26.459], [5.026, 2.824, 20.817], [1.584, 9.173, 24.691], [10.331, 7.84, 22.641], [3.368, 5.338, 22.813], [1.584, 7.701, 26.08], [3.298, 0.076, 22.773], [3.352, 4.025, 21.177], [8.586, 3.928, 24.694], [8.61, 10.463, 20.977], [6.804, 7.835, 22.585], [6.795, 5.305, 22.798], [6.9, 9.256, 21.15], [5.093, 1.202, 24.498], [8.585, 6.456, 24.493], [3.332, 8.849, 26.51], [6.846, 0.029, 22.845], [3.471, 7.888, 22.381], [8.75, 8.961, 16.152], [6.723, 4.045, 21.106], [1.585, 2.454, 26.084], [8.589, 6.637, 22.352], [5.085, 7.702, 26.082], [2.453, 2.014, 18.032], [3.345, 2.584, 22.664], [10.337, 5.04, 24.976], [3.336, 6.406, 26.452], [1.59, 6.45, 24.494], [10.334, 8.85, 26.507], [3.335, 10.287, 24.982], [10.322, 9.233, 21.173], [6.834, 6.41, 26.451], [6.836, 8.851, 26.508], [8.586, 1.208, 24.499], [1.565, 1.486, 22.38], [1.587, 3.921, 24.69], [8.603, 7.988, 20.806], [3.336, 3.601, 26.507], [3.336, 5.039, 24.977], [8.584, 7.706, 26.078], [5.087, 2.456, 26.081], [3.338, 1.159, 26.451], [8.558, 1.349, 22.414], [1.581, 1.201, 24.501], [0.573, 7.683, 15.851], [10.289, 8.769, 18.558], [6.836, 10.293, 24.983], [0.01, 4.19, 21.166], [10.326, 0.05, 22.855], [8.27, 2.434, 20.397], [8.586, 2.455, 26.085], [5.375, 7.996, 20.369], [10.187, 2.603, 22.416], [6.84, 1.161, 26.459], [1.629, 2.91, 20.887], [5.13, 10.466, 20.948], [1.646, 6.805, 22.381], [2.871, 5.698, 16.509], [6.891, 2.57, 22.518], [3.938, 0.348, 16.396], [2.536, 5.902, 18.132], [5.065, 7.591, 18.878], [10.228, 1.037, 18.968], [5.584, 1.178, 18.299], [8.612, 5.069, 21.006], [1.553, 8.151, 20.816], [10.173, 3.792, 18.984], [1.506, 0.114, 20.937], [8.367, 2.222, 17.41], [10.382, 5.35, 22.85], [5.322, 8.93, 17.704], [5.089, 5.318, 20.847], [3.491, 7.23, 18.742], [2.669, 0.418, 17.539], [5.866, 6.486, 18.004], [8.94, 6.601, 17.476], [7.344, 4.829, 16.225], [3.121, 9.909, 18.938], [4.964, 3.95, 17.102], [6.308, 4.849, 17.537], [1.227, 10.395, 16.823], [7.083, 0.266, 15.993], [9.905, 7.917, 17.126], [3.027, 4.476, 18.989], [7.493, 9.901, 18.733], [9.2, 2.355, 18.863], [1.105, 8.414, 14.398], [6.298, 10.343, 17.598]]}, "structure_after_r2SCAN": {"cell_angstrom": [10.5, 10.5, 32.0], "elements": "O O O O O O Si Si O Si Si O Si Si O O O Si O O O O O Si O Si O O O O O O Si O O Si Si Si O Si O O O O Si O O O Si O O Si Si Si O Si O O O Si O Si O O O Si O O O Si O O O Hf O Hf O O Hf O O O O O Hf Hf O O O O O O Hf O Hf O O O O Hf O O O O O O Hf Hf Hf Hf O O Hf O O O Hf Hf O O O Hf O O O Hf Hf Hf O Hf O O O Hf Hf O O Hf O O O O O Hf O O O Tc Be O O O O O O O O O O O Tc O O O O O Tc O O Tc O O Tc Be Tc", "tags": "0100101101011100000011111000011001011101100101010000111000100011111111112112211222121222121121121111222111121211222221222121222221211211121121111111111111111111111111111111111", "positions_angstrom": [[6.141, 8.973, 7.786], [10.239, 4.101, 11.702], [9.391, 1.949, 9.545], [10.166, 5.298, 6.739], [0.828, 7.777, 10.416], [6.963, 2.756, 8.898], [8.33, 3.192, 9.632], [8.319, 10.341, 14.938], [1.742, 6.793, 5.967], [4.473, 8.719, 10.933], [8.683, 5.002, 7.346], [9.01, 0.438, 11.649], [8.814, 3.787, 12.381], [3.48, 9.816, 13.521], [5.403, 3.307, 6.94], [3.148, 7.397, 8.144], [1.824, 9.548, 8.469], [3.17, 6.574, 6.74], [3.683, 3.306, 8.918], [4.172, 9.455, 9.535], [5.925, 9.165, 11.56], [9.072, 2.506, 13.326], [9.112, 7.065, 11.714], [3.397, 3.584, 10.473], [4.482, 7.106, 10.722], [0.199, 6.823, 6.49], [8.494, 9.266, 7.062], [4.538, 7.1, 6.011], [6.724, 8.22, 5.49], [3.131, 2.17, 11.208], [1.961, 3.523, 13.068], [7.877, 6.436, 7.124], [0.592, 8.653, 9.056], [2.066, 4.499, 10.635], [10.077, 9.801, 9.539], [9.046, 0.415, 10.017], [0.214, 7.413, 11.89], [6.273, 8.883, 13.121], [7.638, 0.006, 9.3], [7.733, 6.408, 12.246], [4.988, 9.338, 13.994], [3.407, 5.007, 6.991], [8.854, 4.558, 8.919], [1.075, 6.128, 12.481], [5.357, 8.448, 6.428], [8.14, 5.067, 13.096], [4.016, 9.436, 6.77], [3.254, 0.955, 13.46], [8.147, 7.855, 6.28], [7.968, 3.675, 6.66], [6.979, 1.038, 6.952], [7.304, 10.127, 7.773], [2.323, 1.965, 12.604], [5.325, 5.751, 10.413], [7.477, 9.76, 13.742], [4.506, 4.257, 7.907], [0.11, 7.644, 7.892], [5.345, 5.358, 8.82], [6.826, 7.355, 13.222], [3.329, 9.028, 8.219], [9.567, 7.525, 5.512], [6.842, 2.643, 7.288], [7.862, 3.372, 11.156], [9.706, 0.332, 14.322], [3.353, 9.201, 12.003], [9.82, 1.12, 12.879], [4.619, 4.461, 11.12], [2.447, 9.188, 14.531], [6.822, 6.005, 10.964], [1.24, 4.593, 12.02], [0.329, 8.55, 12.997], [0.862, 1.26, 12.455], [10.744, 4.702, 26.094], [3.569, 10.536, 20.587], [1.239, 7.312, 18.009], [10.742, 11.393, 24.568], [5.492, 10.274, 24.281], [7.309, 5.17, 18.501], [5.543, 7.776, 21.897], [5.492, 7.552, 24.082], [5.493, 5.023, 24.272], [7.24, 4.703, 26.091], [2.053, 6.515, 20.492], [8.992, 10.278, 24.276], [5.477, 2.479, 21.929], [7.242, 6.141, 24.562], [10.744, 7.509, 26.034], [10.74, 2.259, 26.045], [5.435, 3.864, 20.407], [1.991, 10.273, 24.277], [10.732, 8.91, 22.278], [3.773, 6.426, 22.408], [1.991, 8.8, 25.666], [3.676, 1.163, 22.355], [3.781, 5.084, 20.789], [8.993, 5.028, 24.28], [9.022, 11.529, 20.599], [7.232, 8.921, 22.234], [7.215, 6.385, 22.37], [7.312, 10.312, 20.772], [5.5, 2.302, 24.084], [8.992, 7.555, 24.079], [3.739, 9.949, 26.096], [7.232, 1.131, 22.429], [3.888, 8.965, 21.922], [8.604, 9.341, 16.211], [7.126, 5.112, 20.67], [1.992, 3.554, 25.67], [8.997, 7.688, 21.941], [5.491, 8.802, 25.668], [2.765, 3.056, 17.357], [3.757, 3.661, 22.264], [10.744, 6.139, 24.562], [3.743, 7.506, 26.038], [1.996, 7.55, 24.08], [10.74, 9.95, 26.093], [3.742, 11.387, 24.568], [10.71, 10.305, 20.837], [7.241, 7.509, 26.037], [7.242, 9.951, 26.094], [8.993, 2.308, 24.085], [1.956, 2.58, 21.971], [1.994, 5.021, 24.276], [9.015, 9.044, 20.423], [3.743, 4.7, 26.093], [3.743, 6.139, 24.563], [8.991, 8.805, 25.664], [5.494, 3.555, 25.667], [3.745, 2.258, 26.037], [8.951, 2.439, 22.005], [1.988, 2.301, 24.087], [0.389, 8.093, 15.658], [10.614, 9.704, 18.157], [7.242, 11.393, 24.569], [0.444, 5.278, 20.702], [10.732, 1.156, 22.468], [8.572, 3.428, 19.882], [8.992, 3.555, 25.671], [5.91, 8.971, 19.998], [10.563, 3.688, 21.919], [7.246, 2.26, 26.045], [2.056, 3.991, 20.471], [5.499, 11.485, 20.537], [2.063, 7.874, 21.968], [3.282, 6.914, 16.251], [7.303, 3.661, 22.095], [4.371, 1.211, 16.013], [2.923, 6.975, 17.871], [5.447, 8.593, 18.567], [10.516, 2.013, 18.472], [5.854, 2.308, 17.814], [9.021, 6.1, 20.578], [1.918, 9.233, 20.426], [10.565, 4.779, 18.569], [1.865, 1.207, 20.54], [8.698, 3.32, 16.942], [10.816, 6.418, 22.406], [5.556, 9.964, 17.526], [5.495, 6.366, 20.449], [3.848, 8.272, 18.595], [3.008, 1.42, 17.046], [6.152, 7.528, 17.578], [9.206, 7.306, 17.902], [7.889, 6.096, 15.876], [3.389, 11.03, 18.535], [5.45, 5.055, 16.415], [6.706, 5.952, 17.053], [1.627, 11.31, 16.298], [7.385, 0.993, 15.705], [10.012, 8.526, 17.09], [3.495, 5.496, 18.564], [7.709, 11.017, 18.479], [9.549, 3.374, 18.389], [1.099, 8.665, 14.264], [6.518, 11.366, 17.309]]}, "run_times": ["melt and quench of 2 cells with the learned potential PET-MAD, 64 runs (175 atoms): 2,237 to 7,540 s each on 4 vCPUs (AMD EPYC, Intel Xeon).", "r²SCAN relaxation, 126 runs (175 atoms): 213 to 1,659 s each on 16 vCPUs (AMD EPYC, Intel Xeon).", "HSE06 single point, 3 runs (175 atoms): 982 to 1,616 s each on 16 vCPUs (AMD EPYC, Intel Xeon)."]}